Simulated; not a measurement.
{"formula": "BaPd3Cu2", "space_group": "P6/mmm", "property": "surface energy and work function", "of": {"face": "(1 0 -1 1)", "terminations": ["half a plane of Cu, with Pd at 0.52 Å beneath it as cut", "half a plane of Cu, with BaPd2 at 1.03 Å beneath it as cut"]}, "method": {"name": "r²SCAN on a slab", "program": "dft", "known_error": "In our r²SCAN tests, work functions were 0.2 eV too low on average and up to 0.7 (37 faces of 16 crystals), and five elements' mean surface energies within 21% of measurement; compounds' are untested."}, "notes": ["The surface stress is rough: in our test on one face of a metal, it went from 0.8 to 1.9 N/m with the mesh and the thickness.", "The cut leaves half of one plane on each side, and a face that ends in a whole plane can have very different values.", "The cut breaks 17.1 Ba–Pd (3.44 Å), 17.1 Pd–Cu (2.59 Å), 7.1 Ba–Cu (3.22 Å), 5.7 Pd–Pd (2.79 Å), 4.3 Cu–Cu (3.22 Å) and 2.9 Ba–Ba (4.05 Å) bonds per nm², for the two new faces together.", "The slab's two sides differ, so its energy and stress are their means, and any pair of numbers is in the order of the terminations.", "The slab is bare and stoichiometric. A learned potential (PET-OMat) chose its cut and starting positions, from which r²SCAN relaxed it, with its middle held. A reconstruction may have been missed, and no other thickness was tried."], "values": {"mean_surface_energy_J_per_m2": 1.34, "work_function_eV": [4.12, 3.41], "mean_tensile_surface_stress_averaged_over_directions_N_per_m": 1.1, "outer_atoms_move_out_from_slab_middle_A": [{"Cu": -0.14}, {"Cu": -0.22}]}, "structure": {"cell": {"a": 5.571, "c": 4.048}, "sites": [["Ba", "1a", 0, 0, 0], ["Pd", "3g", 0.5, 0, 0.5], ["Cu", "2c", "1/3", "2/3", 0]], "relaxed_in": "r²SCAN", "starting_structure": "a calculated one from the Alexandria database", "slab": {"atoms": 60, "thickness_A": 15.5, "surface_cell": {"a": 6.89, "b": 10.46, "gamma": 76.9}}}, "ground_state": {"method": "r²SCAN", "program": "dft", "energy_above_hull_meV_per_atom": 0, "magnetic_order": "none"}, "notes_on_the_results": {"notes": ["Another cut of this face gives 1.34 J/m², as the mean of its two sides.", "Another cut of this face gives 1.35 J/m²."]}, "run_times": {"this_property": ["The learned potential PET-OMat, first guess at the structure, which DFT may not use (6 atoms): 8 s on 4 vCPUs (AMD EPYC).", "The learned potential PET-OMat, screening and relaxations of candidate slabs, 3 runs (at most 112 atoms): from 35 s (1 face) to 2.8 min (12 faces) on 16 vCPUs (Intel Xeon), summing to 4.4 min.", "r²SCAN relaxation in a fixed cell, 7 runs (cell with vacuum): from 32 s (24 atoms, 49 k-points, 4 steps) to 10 min (60 atoms, 24 k-points, 5 steps) on 16 vCPUs (Intel Xeon), summing to 22 min.", "r²SCAN single point, 10 runs: from 38 s (12 atoms, 896 k-points) to 4.7 min (60 atoms, 48 k-points, cell with vacuum) on 16 vCPUs, summing to 18 min.", "r²SCAN single point, 3 runs (6 atoms): from 20 s (1,700 k-points) to 1.8 min (2,100 k-points) on 4 vCPUs (Intel Xeon), summing to 3.9 min.", "Together these used 12 vCPU-hours.", "These runs were for 7 cuts of its faces together."]}}